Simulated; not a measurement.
{"formula": "Mn3B4", "space_group": "Immm", "property": "plasma frequency and Fermi velocity", "method": {"name": "r²SCAN", "program": "The DFT code and BoltzTraP2 26.3.1", "known_error": "In our tests on 28 metals, its plasma frequencies missed the measured ones by 13% in the median and were mostly too high, most of all in the magnets Fe and FeSn, at 1.7 and 2.6 times the measured."}, "notes": ["BoltzTraP2 interpolated the bands from 605 irreducible k-points. The sums over the Fermi surface are at 300 K, without spin–orbit coupling. The plasma frequency is Drude's, unscreened. All electrons are taken to have one mean free path λ, which isn't calculated. Correlations that make electrons heavier are left out.", "These are the figures of the magnetic order that is given, and can change much with that order.", "The remaining notes are on the crystal's structure and ground state.", "r²SCAN can give a metal moments that are too large, or that the real one lacks, and can choose the wrong order."], "structure": {"cell": {"a": 2.943, "b": 3.002, "c": 12.874}, "sites": [["Mn", "2a", 0, 0, 0], ["Mn", "4j", 0.5, 0, 0.1873], ["B", "4i", 0, 0, 0.4334], ["B", "4j", 0.5, 0, 0.3585]], "relaxed_in": "r²SCAN", "starting_structure": "a measured one from the Crystallography Open Database"}, "values": {"plasma_frequency_eV": 3.81, "rms_fermi_velocity_1e5_m_per_s": 4.19, "resistivity_times_mean_free_path_1e-16_ohm_m2": 15.1, "lowest_plasma_frequency_eV": 2.99, "highest_plasma_frequency_eV": 4.26, "resistivity_times_mean_free_path_along_best_axis_1e-16_ohm_m2": 12.3, "resistivity_times_mean_free_path_along_worst_axis_1e-16_ohm_m2": 23.8, "spin_polarisation_of_current_percent": 41}, "ground_state": {"method": "r²SCAN", "program": "dft", "energy_above_hull_meV_per_atom": 20, "magnetic_order": "ferromagnetic"}, "notes_on_the_results": {"notes": ["The plasma frequency is 4.26 eV along b, 4.04 along a and 2.99 along c, with a root mean square of 3.81.", "The resistivity times λ is 12.3 × 10⁻¹⁶ Ω m² along b, 13.3 along a and 23.8 along c, with a harmonic mean of 15.1.", "The mean plasma frequency is 3.20 eV for the majority spin and 2.07 eV for the minority spin, which add in squares. In these sums the two spins have 0.15 and 0.11 states per eV and atom, with root-mean-square velocities of 4.58 and 3.56 × 10⁵ m/s. With one relaxation time, the current's spin polarisation is 41%, in favour of the majority spin."]}, "run_times": {"this_property": ["r²SCAN single point with band energies, 3 runs (7 atoms, 1,600 k-points, spin-polarised): from 11 s (bands at 320 k-points) to 26 s (bands at 605 k-points) on 16 vCPUs, summing to 57 s.", "BoltzTraP2, band interpolation and Boltzmann transport, 2 runs (7 atoms, 8 bands): 7 s (229 irreducible k-points) and 7 s (605 irreducible k-points) on 4 vCPUs (AMD EPYC).", "Together these used 16 vCPU-minutes."]}}